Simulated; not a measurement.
{"formula": "Ge4SeS3", "space_group": "P-1", "property": "barrier to an ion's migration", "of": {"ion": "Ge", "charge": 2, "mechanism": "vacancy", "path": "the easiest"}, "method": {"name": "r²SCAN+rVV10 in a supercell, on paths from nudged elastic bands in the learned potential PET-MAD", "program": "The DFT code, with UPET 0.3.1 and ASE 3.30 for the paths", "known_error": "For doubly charged ions in crystals without moments we have compared only four barriers with measurements, which plain r²SCAN missed by 0.1 to 0.3 eV, three of them too low."}, "notes": ["The barrier is the least energy, above the lowest form of one isolated vacancy, at which the hops that were found join into an endless path. The energy to make the vacancy, its binding to other defects, and zero-point motion are left out.", "The potential's own values and the size corrections come from structures that the learned potential PET-MAD relaxed and DFT didn't. The potential was trained on r²SCAN, and has no notion of charge.", "Each energy has its own size correction, for the strain between the defect and its periodic copies, which the potential finds in a cell of 320 atoms. By a sum over point charges, the charge's interaction with its copies makes the barrier too high by about 0.6 eV divided by the static permittivity, which wasn't calculated.", "The limiting hop is that of DFT's path, and needn't be the one that sets the potential's own barrier.", "An element's sites are numbered in the order in which the structure lists them.", "Fixed settings of the search for hops, unless a run says otherwise: BFGS relaxes the defect's forms to 0.015 eV/Å or for 150 steps, whichever comes first. A band starts with 5 to 9 images between its ends, and has springs of 1 eV/Å² and the improved tangent. FIRE moves it to 0.3 eV/Å or for 25 steps, and then, with its top image climbing and looser limits for the others, to 0.04 eV/Å or for 80 steps. A band that passes a resting place is split there. A top image that hasn't settled is then moved on its own, by BFGS. A hop is given up if its ends relax to other places, if over 0.12 eV/Å is left on its top image, or if an atom jumps over 2.2 Å between images. In a larger cell BFGS relaxes each form and saddle to 0.01 eV/Å or for 110 steps, with a saddle kept from moving along its band. Any band still running 120 minutes into the search is stopped, and so is any relaxation at 180 minutes.", "Fixed settings of DFT's correction of a hop: it takes up to 10 quasi-Newton steps, which start from the potential's force constants and move no atom over 0.2 Å. They end once the next is predicted to change the energy by under 0.02 eV, or 0.06 after the last that is allowed, and that change is added. A saddle whose first forces reach 0.15 eV/Å (rms) is also tested by a step off it, if any step is left.", "The remaining notes are on the crystal's structure and ground state.", "The gap in r²SCAN+rVV10 is typically 20 to 30% too narrow, by our tests."], "caution": "Some of these results are doubtful; see the notes after them.", "values": {"barrier_eV": 0.77, "path_crosses_the_crystal": "along a", "hops_calculated_in_DFT": [{"between": "Ge3 and Ge4", "length_Å": 3.92, "saddle_above_the_lowest_form_eV": 0.77}, {"between": "Ge4 and Ge1", "length_Å": 3.65, "direction": "along [110]", "saddle_above_the_lowest_form_eV": 0.81}, {"between": "Ge4 and Ge1", "length_Å": 3.66, "direction": "along [110]", "saddle_above_the_lowest_form_eV": 0.87}], "energy_above_the_lowest_form_eV": {"Ge3": 0.0, "Ge4": 0.01, "Ge2": 0.02, "Ge1": 0.03}, "neighbours_of_the_moving_ion": {"at_the_limiting_saddle": "2 S at 2.29 to 2.62 Å and 1 Se at 2.77 Å", "nearest_other_atom_there": "S at 2.95 Å", "nearest_S_there_had_they_not_moved": "1.93 to 2.29 Å", "nearest_S_when_it_is_on_its_lattice_site": "3 at 2.44 Å"}, "size_correction_in_the_barrier_eV": -0.08, "by_the_learned_potential_alone": {"barrier_eV": 0.85, "energies_along_the_limiting_hop_without_size_correction_eV": [0.04, 0.29, 1.05, 0.85, 0.47, 1.05, 0.64, 0.22, 0.0], "limiting_hop_bows_by_Å": 0.7}}, "structure": {"cell": {"a": 5.772, "b": 5.772, "c": 11.264, "alpha": 101.97, "beta": 101.65, "gamma": 101.43}, "sites": [["Ge", "2i", 0.114, 0.2517, 0.117], ["Ge", "2i", 0.2436, 0.624, 0.6295], ["Ge", "2i", 0.2426, 0.8628, 0.3712], ["Ge", "2i", 0.3783, 0.2492, 0.8776], ["Se", "2i", 0.2989, 0.2984, 0.3498], ["S", "2i", 0.194, 0.2135, 0.6569], ["S", "2i", 0.2077, 0.6945, 0.1495], ["S", "2i", 0.2967, 0.8087, 0.8512]], "relaxed_in": "r²SCAN+rVV10", "starting_structure": "an ordered model of a disordered alloy, made by putting other elements into a structure from the Materials Project or the Crystallography Open Database and relaxing it with the learned potential PET-OMat"}, "ground_state": {"method": "r²SCAN+rVV10", "program": "dft", "energy_above_hull_meV_per_atom": 27, "magnetic_order": "none"}, "notes_on_the_results": {"notes": ["The supercell has 64 atoms and repeats every 11.5 Å, with the crystal's lattice held. The vacancy is made by removing Ge²⁺, against a uniform background charge, so no polaron goes with it. Ge has covalent bonds here, so a real vacancy may take a lower charge.", "As the potential relaxes it, without DFT, the vacancy is lowest at Ge4. It is 0.01 eV higher at Ge3, 0.03 eV higher at Ge2 and 0.04 eV higher at Ge1.", "The path also needs 1 other kind of hop, with a lower saddle, which this calculation left to the potential.", "In the potential, and before any correction for the cell's size, the limiting hop has a resting place on the way, 0.58 eV below the saddle.", "On the potential's vacancy and saddle, r²SCAN+rVV10 found forces of 0.37 eV/Å (rms). Relaxing them in r²SCAN+rVV10 moved atoms by up to 0.58 Å. That took 1 step for the vacancy and 7 steps for the saddle.", "By the potential alone, on structures that it relaxed and with its size corrections, joining hops into one network in the ab plane takes 0.08 eV more than its own easiest path.", "No barrier is given for all three directions, since DFT didn't settle the saddle in 10 steps from the learned potential's structure.", "To the potential this lattice is squeezed, with a mean pressure of 0.8 GPa, which can shift its own values.", "In the supercell the potential has 0.88 eV for the saddle that limits its own easiest path, and on the same structures, with no atom moved, a second potential, PET-OMat, has 0.78 eV.", "The search follows a limited number of forms and hops, and can miss a lower path. Of 32 candidate hops, 22 were followed to a saddle."]}, "run_times": {"this_property": ["The learned potential PET-MAD, relaxations and nudged elastic bands for a vacancy's hops (63 atoms, at least 22 paths, minima and saddles relaxed again with 319 atoms): 46 min on 16 vCPUs (Intel Xeon).", "The learned potential PET-MAD, finite-difference Hessian to precondition DFT's steps, 7 runs (63 atoms): 29 to 49 s each on 4 vCPUs, summing to 5.1 min.", "r²SCAN+rVV10 single point, 21 runs (63 atoms, 1 k-point, charged cell): 16 to 33 s each on 4 vCPUs (AMD EPYC), summing to 8.4 min.", "Together these used 13 vCPU-hours."]}}